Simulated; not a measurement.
{"formula": "K2PtS15", "space_group": "Cc", "property": "effective masses", "method": {"name": "r²SCAN+rVV10 without spin–orbit coupling or phonons, as the bare bands' conductivity masses, averaged over each edge's carriers at 300 K", "program": "The DFT code and BoltzTraP2 26.3.1", "known_error": "We have no test on bands as narrow as its holes', whose masses depend strongly on the functional, and whose real carriers often hop as small polarons, while in our tests the electrons' masses of 12 semiconductors were 8% off HSE06's."}, "notes": ["A carrier's mass is the harmonic mean over directions.", "The distance to the next band is the least at one k-point, among the states within 0.1 eV of the edge.", "Coordinates of k are in the reciprocal axes of the conventional cell.", "The remaining notes are on the crystal's structure and ground state.", "The gap in r²SCAN+rVV10 is typically 20 to 30% too narrow, by our tests."], "values": {"electron_mass_mₑ": 2.9, "electron_masses_by_direction_mₑ": {"at 12° from a": 2.0, "at 12° from the normal to the ab plane": 3.7, "along b": 3.9}, "electron_density_of_states_mass_mₑ": 3.8, "effective_density_of_conduction_states_at_300_K_per_cm3": 1.8e+20, "conduction_bottom_at": "zone-boundary point k = (0.5, 0.5, −0.5)", "distance_to_the_next_conduction_band_eV": 0.0, "hole_mass_mₑ": 5.5, "hole_masses_by_direction_mₑ": {"at 11° from a": 3.6, "along b": 6.4, "at 11° from the normal to the ab plane": 9.0}, "hole_density_of_states_mass_mₑ": 5.7, "effective_density_of_valence_states_at_300_K_per_cm3": 3.4e+20, "valence_top_at": "Γ", "distance_to_the_next_valence_band_eV": 0.0}, "structure": {"cell": {"a": 14.998, "b": 9.765, "c": 12.235, "beta": 92.16}, "sites": [["K", "4a", 0, 0.0643, 0], ["K", "4a", 0.0979, 0.3386, 0.2425], ["Pt", "4a", 0.2224, 0.2869, 0.6036], ["S", "4a", 0.0706, 0.2897, 0.8238], ["S", "4a", 0.0912, 0.3996, 0.526], ["S", "4a", 0.1493, 0.0782, 0.6535], ["S", "4a", 0.1877, 0.376, 0.7815], ["S", "4a", 0.232, 0.0851, 0.1388], ["S", "4a", 0.2387, 0.124, 0.9714], ["S", "4a", 0.2444, 0.2074, 0.4208], ["S", "4a", 0.292, 0.4983, 0.5507], ["S", "4a", 0.3198, 0.035, 0.425], ["S", "4a", 0.3283, 0.4057, 0.1921], ["S", "4a", 0.3658, 0.1993, 0.6648], ["S", "4a", 0.3998, 0.3042, 0.8035], ["S", "4a", 0.4445, 0.4953, 0.7505], ["S", "4a", 0.4674, 0.1136, 0.2365], ["S", "4a", 0.4796, 0.1928, 0.0798]], "relaxed_in": "r²SCAN+rVV10", "starting_structure": "a calculated one from the Materials Project"}, "ground_state": {"method": "r²SCAN+rVV10", "program": "dft", "energy_above_hull_meV_per_atom": 15, "magnetic_order": "none"}, "run_times": {"this_property": ["r²SCAN+rVV10 single point with band energies, 6 runs (36 atoms, 16 k-points): from 29 s (bands at 21 k-points) to 5.4 min (bands at 320 k-points) on 16 vCPUs, summing to 16 min.", "BoltzTraP2, band interpolation and Boltzmann transport (36 atoms, 13 bands, 473 irreducible k-points): 14 s on 4 vCPUs (Intel Xeon).", "Together these used 4.4 vCPU-hours."]}}